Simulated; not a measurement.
{"formula": "Hf4Nb2Ga3C3", "space_group": "C2/c", "property": "Bader charges", "method": {"name": "r²SCAN, with Bader's analysis of the density", "program": "our DFT code", "known_error": "In our tests on over 100 crystals, our DFT code's and VASP's mean charges of an element differed by 0.01 e in the median, and by about 0.3 e at most, in perchlorates, where our DFT code's match a calculation with all the electrons."}, "notes": ["A Bader charge is not an oxidation state: in a salt it's usually smaller, and in an alloy it also counts how the atoms share the space.", "Our own script averages the atoms' charges, and gives any maximum of the density on a bond between two like atoms of a non-metal or metalloid to those atoms.", "Electrons between the atoms, as in an electride, count as an atom's unless the density has a maximum there.", "The values leave out spin–orbit coupling."], "values": {"mean_charges_e": {"Hf": 1.67, "Nb": 1.27, "Ga": -0.97, "C": -2.11}, "mean_basin_volumes_Å3": {"Hf": 13.5, "Nb": 14.0, "Ga": 21.9, "C": 12.8}}, "structure": {"cell": {"a": 9.684, "b": 5.595, "c": 14.118, "beta": 103.19}, "sites": [["Hf", "8f", 0.1147, 0.0803, 0.0937], ["Hf", "8f", 0.2173, 0.0848, 0.4063], ["Nb", "8f", 0.0569, 0.4156, 0.9167], ["Ga", "4e", 0, 0.8844, 0.25], ["Ga", "8f", 0.1506, 0.4324, 0.2491], ["C", "4c", 0.25, 0.25, 0], ["C", "8f", 0.0832, 0.2499, 0.5]], "relaxed_in": "r²SCAN", "starting_structure": "a calculated one from the Open Quantum Materials Database"}, "ground_state": {"method": "r²SCAN", "program": "our DFT code", "energy_above_hull_meV_per_atom": 13, "magnetic_order": "none"}, "run_times": {"this_property": ["Our DFT code, r²SCAN single point with Bader charges (24 atoms, 243 k-points): 74 s on 16 vCPUs (Intel Xeon)."]}}